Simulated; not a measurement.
{"step": "CO2* → CO* + O*", "covered_by": "CO*, 4 in the cell, or 3.0 a nm²", "face": "Mo₃Si(110)", "about": "Part of a network of reactions for the thermal atomic layer deposition of Mo3Si on itself. The slab was cut from the crystal at rev-vdW-DF2's lattice (a = 4.891 Å), and is 6.7 Å thick, with its lowest 44% of atoms held and Si outermost. In rev-vdW-DF2 it had the lowest surface energy of 15 endings of 5 low-index faces that aren't polar, each in its smallest cell, at chemical potentials midway between those of the film's equilibria with its two neighbouring solids. In rev-vdW-DF2's tests of this slab with Cl, CO and an adatom, a finer k-mesh than the energies' moved an energy of adsorption by up to 0.008 eV (0.5%), a wider cell (where the site was the same) by 0.005 eV (0.3%), and more held layers by 0.05 eV (3.1%), where the percentages are of those energies' mean size.", "method": "Plane-wave PAW DFT in our DFT code. rev-vdW-DF2 made the structures and vibrations, from starts that learned potentials proposed, and r²SCAN+rVV10, optB88-vdW and RPBE are single points on those structures. optB88-vdW is close kin to rev-vdW-DF2, so their agreement shows little. RPBE has no dispersion, so it binds large fragments too weakly, to the slab and to each other. A star marks what is adsorbed. Energies are electronic, with no zero-point energy unless they say so. PET-MAD ran with D3 dispersion. The slab is Mo48Si24, with its lowest 32 atoms held, in a cell of 1.35 nm² by 22.5 Å, with a dipole correction. Its k-mesh is 2×2 shifted for structures and 3×3 shifted for energies, which are extrapolated from a Gaussian smearing of 0.2 eV. Each energy had a search for lower electronic states. rev-vdW-DF2's also tested for a magnet, and the other methods have spin only where it found one. In a bond or a structure the slab's atoms are marked (s) and the layer's (l), and z is from the slab's highest atom under the layer alone. Atoms count as bonded within 1.22 times the sum of their covalent radii plus 0.1 Å, and hollows of different stacking aren't told apart. Wavenumbers are with the slab held still, so by the reduced mass the stretch of a bond to one of its atoms is too low, by up to about half where that atom is much the lighter. The layer is held still too, so the stretch of a heavy atom's bond to one of its light atoms can be several times too low. The layer's copies are spectators, and whatever the equation names is added to them. Every structure has that same count, which stay whole on the slab but are arranged anew, and its energy is taken against the layer alone, as its own search arranged it, which needn't be the lowest way. What is added can squeeze the spectators into the rest of a small cell, which can cost more than on a wide face at this coverage. Only a metal atom that is added, bare or in a complex, may bond to spectators, and not if one of its ligands is their like. Any other bond to one counts as another species, and so as another step. Whether such a layer would form, or last at a process's temperature, isn't tested here. Each reactant and product is at its lowest found, in a cell of its own with the whole layer.", "the_layer_alone_in_rev-vdW-DF2": {"copies_by_their_bonds": {"C to 1 Mo": 4}}, "search": "The learned potential PET-MAD began 18 scans and 40 guesses with the bonds half made, tried tops in 112 further arrangements of the spectators, and refined the lowest. DFT tried 3 of its lowest paths, and a lower one may exist. Moves between sites, of the spectators too, are taken to be faster than the step.", "known_errors": ["Against 15 barriers of small molecules on Ru, Rh, Ir and NiAl, derived from measurements (three are those of functionals that match molecular beams, one of them RPBE), the mean absolute error was 0.41 eV (46% of the mean size) in rev-vdW-DF2, 0.50 (55%) in r²SCAN+rVV10, 0.35 (39%) in optB88-vdW and 0.16 (18%) in RPBE. On average rev-vdW-DF2 put the 7 from the gas 0.56 eV (77%) too low, the 5 splittings on the surface 0.29 eV (31%) too low and the 3 recombinations 0.28 eV (22%) too high. In rev-vdW-DF2, 29 differences between them of over 0.2 eV (0.87 on average) were 58% off, and 86% had the right sign. So rev-vdW-DF2 missed our pass mark (0.2 eV and 25%, with differences under 50% off and 85% right in sign). RPBE met it. Trends between faces are barely tested. No measured case had a halogen, a precursor or a large ligand, or was on Mo or a silicide.", "That check is of clean faces. Among spectators only two values were checked, water's binding among O on Ru and CO's barrier to burning among O on Rh (with 0.44 of a layer, against the measured 0.5), and the mean absolute error was 0.18 eV (20% of the mean size) in rev-vdW-DF2, 0.33 (37%) in r²SCAN+rVV10, 0.18 (21%) in optB88-vdW and 0.27 (30%) in RPBE. These are too few for a pass.", "A lower arrangement may exist. A fragment that is no step's reactant has seldom had such a start.", "Of 161 random states and tops on covered faces, a search twice as long from another seed found one lower by over 0.1 eV for 29 (18%), by 1.12 eV at most, and only a higher one for 25. It found one for 1 of the 2 that had none.", "In 14 random cases with no spin in the narrower cells, VASP's r²SCAN+rVV10 gave the saddles' heights over their two ends within 0.008 eV of this program's on average (1.0% of their mean size), and 0.04 eV at worst."], "outcome": "The top is a saddle that was converged on DFT's forces, with a negative curvature along its mode. DFT relaxations from its two sides gave the structures before and after it. Those could stop at 0.05 eV/Å, so either may be a shelf and no true minimum.", "top_above_the_reactants_eV": {"covered": {"rev-vdW-DF2": 0.49, "r²SCAN+rVV10": 0.57, "optB88-vdW": 0.43, "RPBE": 0.23, "range": "0.34 eV, 79% of their mean size (0.14 eV without RPBE)"}, "clean": {"rev-vdW-DF2": 0.35, "r²SCAN+rVV10": 0.41, "optB88-vdW": 0.3, "RPBE": 0.15}}, "top_above_the_free_molecule_eV": {"covered": {"rev-vdW-DF2": -0.07, "r²SCAN+rVV10": -0.07, "optB88-vdW": -0.13, "RPBE": 0.58, "range": "0.71 eV, 334% of their mean size (0.06 eV without RPBE)", "signs": "differ, but only by RPBE's"}, "clean": {"rev-vdW-DF2": -0.09, "r²SCAN+rVV10": -0.07, "optB88-vdW": -0.15, "RPBE": 0.56}}, "top_above_the_products_eV": {"covered": {"rev-vdW-DF2": 1.57, "r²SCAN+rVV10": 1.62, "optB88-vdW": 1.59, "RPBE": 1.44, "range": "0.18 eV, 12% of their mean size (0.05 eV without RPBE)"}, "clean": {"rev-vdW-DF2": 1.49, "r²SCAN+rVV10": 1.51, "optB88-vdW": 1.51, "RPBE": 1.41}}, "reaction_energy_eV": {"covered": {"rev-vdW-DF2": -1.08, "r²SCAN+rVV10": -1.05, "optB88-vdW": -1.16, "RPBE": -1.21, "range": "0.16 eV, 14% of their mean size (0.11 eV without RPBE)", "signs": "agree"}, "clean": {"rev-vdW-DF2": -1.14, "r²SCAN+rVV10": -1.1, "optB88-vdW": -1.21, "RPBE": -1.26}}, "rise_of_the_top_from_the_clean_face_eV": {"rev-vdW-DF2": 0.02, "r²SCAN+rVV10": 0.0, "optB88-vdW": 0.02, "RPBE": 0.01, "range": "0.02 eV, of values near zero (0.02 eV without RPBE)", "signs": "too near zero to tell"}, "rates": {"about": "By transition-state theory, at kT/h over the highest in free energy of the top and the two sides, with no tunnelling, diffusion or count of equivalent paths. Where two fragments meet, a constant is per site, and is to be multiplied by both coverages. The adsorbate's atoms vibrate harmonically on a rigid slab, with imaginary modes and those under 50 cm⁻¹ raised to that, which understates the entropy of what is loosely bound. They leave out the layer's own vibrations and the entropy of its arrangements.", "°C": [200, 300, 400], "forward": {"rev-vdW-DF2_zero_point_change_to_the_top_eV": -0.05, "rev-vdW-DF2_prefactor_over_the_top_at_300_°C_per_s": "4.5e+13", "log10_rate_constant_per_s": {"rev-vdW-DF2": [8.9, 9.8, 10.5], "r²SCAN+rVV10": [8.1, 9.1, 9.9], "optB88-vdW": [9.5, 10.3, 10.9], "RPBE": [11.7, 12.1, 12.4], "range": [3.6, 3.0, 2.5], "range_without_RPBE": [1.4, 1.2, 1.0]}}, "backward": {"rev-vdW-DF2_zero_point_change_to_the_top_eV": -0.02, "rev-vdW-DF2_prefactor_over_the_top_at_300_°C_per_s": "4.8e+12", "log10_rate_constant_per_s": {"rev-vdW-DF2": [-3.8, -0.9, 1.2], "r²SCAN+rVV10": [-4.3, -1.3, 0.8], "optB88-vdW": [-4.1, -1.1, 1.0], "RPBE": [-2.4, 0.3, 2.1], "range": [1.9, 1.6, 1.3], "range_without_RPBE": [0.5, 0.4, 0.4]}}, "from_the_gas": {"about": "Of an ideal gas that is trapped at every collision, and then either leaves or takes this step, on 15 sites a nm². It assumes a free way to where the path begins, which may be a ready hole in the layer, so the real chance may be orders of magnitude lower.", "collisions_per_site_and_s_at_10_Pa": [12000.0, 11000.0, 10000.0], "log10_chance_per_collision_if_the_way_in_is_free": {"rev-vdW-DF2": [-2.1, -2.2, -2.2], "r²SCAN+rVV10": [-2.1, -2.2, -2.2], "optB88-vdW": [-1.4, -1.6, -1.7], "RPBE": [-9.0, -7.9, -7.0], "range": [7.6, 6.3, 5.3], "range_without_RPBE": [0.7, 0.6, 0.5]}}}, "in_rev-vdW-DF2": {"apart": {"CO2*": "O to 1 Mo (×2); C to 2 Mo and 1 Si", "CO*": "C to 1 Mo", "O*": "O to 2 Mo and 1 Si"}, "along_the_path": {"before": {"eV_against_the_top_on_the_structures_mesh": -0.1, "parting_C2–O3_Å": 1.41, "bonded": "C to 1 Mo; O to 1 Si"}, "top": {"eV_against_the_top_on_the_structures_mesh": 0.0, "parting_C2–O3_Å": 1.58, "bonded": "C to 1 Mo; O to 1 Si"}, "after": {"eV_against_the_top_on_the_structures_mesh": -1.04, "parting_C2–O3_Å": 2.75, "bonded": "C to 1 Mo; O to 2 Mo and 1 Si"}}, "at_the_top": {"bonds_to_the_slab_Å": {"C2–Mo(s)": [2.12], "O3–Si(s)": [1.68]}, "own_bonds_Å": {"O1–C2": 1.18, "C2–O3": 1.58}, "bader_charge_e": -1.29, "bader_charges_e": {"O1": -1.12, "C2": 1.04, "O3": -1.21}, "work_function_eV": {"the_layer_alone": 5.27, "with_it": 5.74}, "wavenumbers_cm-1": "178i 71 121 226 280 430 464 731 1834", "to_the_nearest_spectators_Å": ["O3–C(l) 3.29", "O3–C(l) 4.17", "O1–O(l) 4.81"], "structure_Å": "O1 0.00 0.00 2.73; C2 0.10 -0.40 1.63; O3 0.60 -1.89 1.46; Mo(s) -0.23 -0.26 -0.46; Si(s) 1.43 -2.35 0.08; C(l) 3.69 -3.01 1.58; C(l) -1.13 -5.68 1.60; O(l) -4.11 2.49 2.75"}}, "notes": ["In RPBE the reactant lies above the free molecule at this structure, so barriers and rates from that state mean little there."], "doubts": ["The barrier to getting through the layer from the gas has no estimate here, and may be what limits this step."], "run_times": ["a search for a fragment's layers with the learned potential PET-MAD (112 atoms): 2,717 s on 16 vCPUs (AMD EPYC).", "anneals by molecular dynamics, and relaxations with a learned potential, and not DFT (80 atoms): 145 s on one shared H100.", "relaxations with a learned potential, and not DFT (80 atoms): 2 s on one shared H100.", "rev-vdW-DF2 relaxation of a slab in our DFT code, 5 runs (80 atoms): 59 to 157 s each on 16 vCPUs (AMD EPYC, Intel Xeon).", "rev-vdW-DF2 single point on a slab in our DFT code, with a search for lower electronic states, 3 runs (80 to 83 atoms): 21 to 348 s each on 16 vCPUs (AMD EPYC).", "a search for a fragment's poses with the learned potential PET-MAD (75 atoms): 700 s on 16 vCPUs (AMD EPYC).", "a search for a step's saddles with the learned potential PET-MAD, 2 runs (75 to 83 atoms): 1,518 to 1,827 s each on 16 vCPUs (AMD EPYC).", "a search for a fragment's poses among spectators with the learned potential PET-MAD (83 atoms): 268 s on 16 vCPUs (AMD EPYC).", "rev-vdW-DF2 search for a saddle and its ends in our DFT code, with the learned potential PET-MAD choosing the steps (83 atoms): 771 s on 16 vCPUs (AMD EPYC).", "r²SCAN+rVV10 single point on a slab in our DFT code, with a search for lower electronic states, 2 runs (80 to 83 atoms): 187 to 303 s each on 16 vCPUs (AMD EPYC, Intel Xeon).", "optB88-vdW single point on a slab in our DFT code, with a search for lower electronic states, 2 runs (80 to 83 atoms): 51 to 62 s each on 16 vCPUs (AMD EPYC).", "RPBE single point on a slab in our DFT code, with a search for lower electronic states, 2 runs (80 to 83 atoms): 46 to 64 s each on 16 vCPUs (AMD EPYC).", "rev-vdW-DF2 force constants of an adsorbate by finite differences in our DFT code (83 atoms): 385 s on 16 vCPUs (Intel Xeon)."]}